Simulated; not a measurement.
{"formula": "Zr2FePtSb2", "space_group": "I-42d", "property": "Seebeck coefficient against doping and temperature", "of": {"carriers": "electrons"}, "method": {"name": "Boltzmann equation at a constant relaxation time, on HSE06's bands with spin–orbit coupling, as our own script fitted them to its levels and r²SCAN's", "program": "The DFT code and BoltzTraP2 26.3.1", "known_error": "In our only tests with gaps over 1 eV in r²SCAN, on three oxides and TiCoSb, whose gaps reach 2.2 eV, it fell short of all 14 measured coefficients, typically by a third."}, "notes": ["BoltzTraP2 interpolated the bands from 132 k-points that symmetry leaves distinct, and misses further points near the edges by about 3 meV.", "In an intermetallic compound of a transition metal, HSE06 can make the gap far too wide.", "Each mass is that of one parabolic band with as many electrons and the same conductivity or Seebeck coefficient.", "The values without an axis are for grains of all orientations side by side.", "While one sign of carrier conducts, the coefficient depends on how the relaxation time changes with energy, and not on its length. The second set of values has scattering in proportion to the density of states, which in doped crystals missed measurements by more, nearly always falling short, and sometimes had the wrong sign.", "Doping only moves the Fermi level in the static crystal's bands, which is crude at 10²¹ per cm³. Phonon drag and polarons are left out, and whether the crystal can be so doped or so heated isn't calculated.", "The remaining notes are on the crystal's structure and ground state.", "The gap in r²SCAN is typically 20 to 30% too narrow, by our tests."], "caution": "Some of these results are doubtful; see the notes after them.", "values": {"net_doping_per_cm3": [1e+18, 1e+19, 1e+20, 1e+21], "seebeck_coefficient_microvolt_per_K": {"300 K": [-629, -432, -246, -102], "600 K": [-745, -547, -351, -172], "900 K": [-797, -603, -406, -216]}, "seebeck_coefficient_with_scattering_by_density_of_states_microvolt_per_K": {"300 K": [-534, -338, -163, -63], "600 K": [-663, -465, -274, -119], "900 K": [-729, -534, -339, -163]}, "seebeck_coefficient_by_axis_microvolt_per_K": {"a": {"300 K": [-630, -433, -248, -104], "600 K": [-748, -550, -354, -175], "900 K": [-800, -607, -410, -220]}, "c": {"300 K": [-627, -430, -244, -96], "600 K": [-737, -539, -343, -164], "900 K": [-791, -593, -396, -206]}}, "conductivity_over_relaxation_time_1e18_per_ohm_m_s": {"300 K": [0.016, 0.16, 1.6, 15], "600 K": [0.015, 0.15, 1.5, 15], "900 K": [0.015, 0.15, 1.5, 15]}, "conductivity_over_relaxation_time_by_axis_1e18_per_ohm_m_s": {"a": {"300 K": [0.017, 0.17, 1.7, 16], "600 K": [0.016, 0.16, 1.6, 16], "900 K": [0.016, 0.16, 1.6, 16]}, "c": {"300 K": [0.015, 0.15, 1.5, 13], "600 K": [0.014, 0.14, 1.3, 13], "900 K": [0.013, 0.13, 1.3, 12]}}, "undoped_seebeck_coefficient_microvolt_per_K": {"900 K": 34}, "undoped_seebeck_coefficient_with_scattering_by_density_of_states_microvolt_per_K": {"900 K": -106}, "undoped_seebeck_coefficient_by_axis_microvolt_per_K": {"a": {"900 K": 177}, "c": {"900 K": -693}}, "undoped_conductivity_over_relaxation_time_1e18_per_ohm_m_s": {"900 K": 0.0014}, "undoped_conductivity_over_relaxation_time_by_axis_1e18_per_ohm_m_s": {"a": {"900 K": 0.0017}, "c": {"900 K": 0.00068}}, "undoped_carriers_of_each_sign_per_cm3": {"900 K": 4.5e+16}, "fermi_level_above_the_conduction_band_bottom_eV": {"300 K": [-0.11, -0.05, 0.01, 0.12], "600 K": [-0.3, -0.18, -0.06, 0.09], "900 K": [-0.51, -0.33, -0.15, 0.06]}, "conductivity_mass_in_electron_masses": {"300 K": [1.7, 1.7, 1.8, 1.8], "600 K": [1.8, 1.8, 1.8, 1.9], "900 K": [1.9, 1.9, 1.9, 1.9]}, "seebeck_mass_in_electron_masses": {"300 K": [2.9, 2.9, 3.1, 3.7], "600 K": [3.5, 3.5, 3.5, 3.8], "900 K": [3.6, 3.6, 3.6, 3.7]}, "highest_power_factor_over_relaxation_time_1e10_W_per_m_K2_s": {"300 K": 16, "600 K": 45, "900 K": 69}, "doping_at_that_power_factor_per_cm3": {"300 K": 8e+20, "600 K": 1e+21, "900 K": 1e+21}, "seebeck_coefficient_at_that_power_factor_microvolt_per_K": {"300 K": -112, "600 K": -172, "900 K": -216}, "gap_of_these_bands_eV": 1.54}, "structure": {"cell": {"a": 6.256, "c": 12.384}, "sites": [["Zr", "8d", 0.2398, 0.25, 0.125], ["Fe", "4a", 0, 0, 0], ["Pt", "4b", 0, 0, 0.5], ["Sb", "8d", 0.7682, 0.25, 0.125]], "relaxed_in": "r²SCAN", "starting_structure": "a calculated one from the Open Quantum Materials Database"}, "ground_state": {"method": "r²SCAN", "program": "dft", "energy_above_hull_meV_per_atom": 0, "magnetic_order": "none"}, "notes_on_the_results": {"notes": ["The bands are r²SCAN's, corrected by a fit to HSE06's own levels at 47 k-points. Near the edges the fit misses a point that is left out of it by about 9 meV, on average.", "The bands have a gap of 1.54 eV, against a gap of 1.19 eV in r²SCAN with spin–orbit coupling.", "Within 0.3 eV of their bottom, the conduction bands have minima at a point near k = (0, 0, 0.83) (2 valleys), at the zone-boundary point k = (0, 0, 1) (one valley, in one spin–orbit branch, 0.02 eV higher), at a point near k = (0, 0, 0.78) (2 valleys, 0.15 eV higher) and at the zone-boundary point k = (0, 0, 1) (one valley, 0.20 eV higher). Here k is in the reciprocal axes of the conventional cell. Valleys with a barrier of under 15 meV between them count as one. Where the coupling parts the spins, a valley that is named for a point may lie beside it.", "The undoped values hang on the gap, and the coefficient above all on the assumption that electrons and holes have the same relaxation time. At 900 K the two sets disagree even in its sign, so the bands alone don't settle it. At 900 K they hold only for a perfect crystal, since a real one's defects can outnumber so few carriers. At 300 and 600 K the gap is too wide for the sums to give them.", "The highest power factor is sought among the dopings of 10¹⁷ to 10²¹ per cm³ that give the coefficient the carriers' own sign, and leave the Fermi level within 0.5 eV of the gap. At 600 and 900 K it is still rising at one of those limits."]}, "run_times": {"this_property": ["r²SCAN+SOC single point with band energies, 5 runs (12 atoms, 36 k-points): from 14 s (bands at 12 k-points) to 42 s (bands at 64 k-points) on 16 vCPUs, summing to 2.0 min.", "r²SCAN+SOC single point with band energies, 2 runs (12 atoms, 36 k-points): 23 s (bands at 5 k-points) and 23 s (bands at 4 k-points) on 4 vCPUs (AMD EPYC).", "Gaussian-process model of a hybrid's correction to the bands, 4 runs: 2 to 3 s each on 4 vCPUs (Intel Xeon), summing to 10 s.", "HSE06+SOC single point with band energies, 4 runs (12 atoms, 16 k-points, light settings): from 2.8 min to 3.2 min (both of those: bands at 9 k-points) on 16 vCPUs (AMD EPYC), summing to 12 min.", "BoltzTraP2, band interpolation and Boltzmann transport (12 atoms, 34 bands, 132 irreducible k-points): 11 s on 4 vCPUs (Intel Xeon).", "BoltzTraP2, band interpolation and search for valleys (12 atoms, 34 bands, 132 irreducible k-points): 4 s on 4 vCPUs (Intel Xeon).", "Together these used 3.8 vCPU-hours."]}}